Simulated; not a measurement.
{"guest": "Rh", "face": "IrAl(110)", "about": "Rh in place of Ir, from the face inwards. That bears on whether it gathers at the face of a growing film of IrAl, or is buried in it. The face was cut from the crystal with a = 3.01 Å, with Al and Ir outermost.", "method": "Plane-wave PAW DFT in VASP 6.6.1, with its usual datasets at 450 eV. rev-vdW-DF2 made the structures, from the proposals of the learned potential PET-MAD. RPBE, BEEF-vdW and r²SCAN+rVV10 are single points on those, with all lengths scaled to each one's own lattice. The face is an ideal one, in a small cell with no other defect, and energies are electronic unless they say otherwise. The slab is Al24Ir24, 10.8 Å thick with its lowest 16 atoms held, in a cell of 0.51 nm² by 24.1 Å. Its k-mesh is 3×3 for structures and 5×5 for energies, which are extrapolated from a Gaussian smearing of 0.2 eV, and have a dipole correction. The slab's runs have no spin, and each state was tested for a magnet from one start in rev-vdW-DF2. Against rev-vdW-DF2's, lengths are +0.8% in RPBE, +0.5% in BEEF-vdW, -0.5% in r²SCAN+rVV10. The guest is counted from solid Rh, and the atom that it replaces from solid Ir, which needn't be in equilibrium with this compound.", "search": "One Ir atom was replaced in each of 3 of its planes. At each site, PET-MAD relaxed 32 starts up to 1.5 Å off the site, and DFT the lowest one or two that stayed within 2.4 Å of it and left the other atoms on theirs. Any structure in which whole planes of the film had slid was set aside, even if lower, since these values are for the unfaulted film. The guest may be lower between the atoms, on top of the face, or where a neighbour has filled the site, none of which is sought here, and nor is any barrier.", "known_errors": ["Our check against measurements, mostly quoted ones, had only lone atoms in pure metals, with no halogen and only two on a lattice site. It added the interstitials' zero-point energies. For the deepest H's energy against the enthalpy of solution in the bulk, in 14 cases (H), rev-vdW-DF2 was off by a mean 0.11 eV (24% of their mean size), and by 21% in the changes between them, which met our mark. The first figure is 42% in RPBE, 52% in BEEF-vdW and 23% in r²SCAN+rVV10. For the face's state against the deepest, beside the enthalpy of segregation, in 15 cases (C, S, Si and H), rev-vdW-DF2 was off by a mean 0.29 eV (23% of their mean size), and by 56% in the changes between them, which missed our mark. The first figure is 25% in RPBE, 25% in BEEF-vdW and 30% in r²SCAN+rVV10. Those on a lattice site were off by 0.70 eV (50%) and 0.75 eV (79%), against measurements that we had marked beforehand as weak.", "In random samples, the differences between a case's states and tops moved by a mean 0.01 eV (1% of their mean size) and at most 0.10 eV, in 174 cases, with two more k-points each way in rev-vdW-DF2. Lone atoms' formation energies then moved by a mean 0.01 eV (1% of their mean size) and at most 0.14 eV, in 171 cases. The Bader charges' grid wasn't tested.", "Our DFT code, a second code with its own datasets, differed on the energies between states and tops by a mean 0.02 eV (1% of their mean size) and at most 0.14 eV, in 122 cases, and in r²SCAN+rVV10 by a mean 0.02 eV (1% of their mean size) and at most 0.15 eV, in 122 cases. It didn't repeat the formation energies.", "On lattice sites, a larger slab moved those differences in rev-vdW-DF2 by a mean 0.11 eV (13% of their mean size) and at most 0.53 eV, in 18 cases, and the formation energies by a mean 0.09 eV (5% of their mean size) and at most 0.59 eV, in 20 cases.", "Between the atoms, a larger slab moved those differences in rev-vdW-DF2 by a mean 0.08 eV (4% of their mean size) and at most 0.37 eV, in 9 cases, and the formation energies by a mean 0.05 eV (4% of their mean size) and at most 0.20 eV, in 9 cases.", "With three times the starts, on the same potential, 1 of 119 states and 1 of 15 tops were new or over 0.05 eV lower."], "sites": [{"site_under_the_outermost_atoms_Å": 0.3, "the_guest_lies": "in the site", "formation_energy_eV": {"rev-vdW-DF2": -0.29, "RPBE": -0.27, "BEEF-vdW": -0.28, "r²SCAN+rVV10": -0.23, "range": "0.06 eV, 22% of their mean size", "signs": "agree"}, "energy_over_that_at_4.4_Å_eV": {"rev-vdW-DF2": -0.03, "RPBE": -0.02, "BEEF-vdW": -0.03, "r²SCAN+rVV10": -0.04, "range": "0.02 eV, of values near zero", "signs": "too near zero to tell"}, "in_rev-vdW-DF2": {"move_off_the_site_Å": 0.0, "height_over_the_clean_face's_outermost_atoms_Å": -0.25, "nearest_neighbours_Å": {"Al": [2.49, 2.49, 2.62, 2.62, 2.62, 2.62], "Ir": [2.97, 2.97, 3.0, 3.0]}, "bader_charge_e": -1.57, "largest_move_of_a_film_atom_Å": 0.02, "it_and_its_neighbours_Å": "Rh 0.00 0.00 -0.25; Al -1.22 0.87 -2.24; Al 1.22 -0.86 -2.24; Al 2.47 0.86 -0.01; Al -0.01 2.61 -0.01; Al 0.01 -2.61 -0.01; Al -2.47 -0.86 -0.01; Ir -1.22 -1.73 -2.33; Ir 1.22 1.73 -2.33; Ir -2.45 1.73 -0.26; Ir 2.45 -1.73 -0.26"}}, {"site_under_the_outermost_atoms_Å": 2.3, "the_guest_lies": "in the site", "formation_energy_eV": {"rev-vdW-DF2": -0.31, "RPBE": -0.31, "BEEF-vdW": -0.3, "r²SCAN+rVV10": -0.26, "range": "0.05 eV, 17% of their mean size", "signs": "agree"}, "energy_over_that_at_4.4_Å_eV": {"rev-vdW-DF2": -0.06, "RPBE": -0.06, "BEEF-vdW": -0.06, "r²SCAN+rVV10": -0.07, "range": "0.01 eV, of values near zero", "signs": "agree"}, "in_rev-vdW-DF2": {"move_off_the_site_Å": 0.0, "height_over_the_clean_face's_outermost_atoms_Å": -2.34, "nearest_neighbours_Å": {"Al": [2.53, 2.53, 2.6, 2.6, 2.6, 2.6, 2.78, 2.78], "Ir": [2.98, 2.98, 2.98, 2.98, 3.0, 3.0]}, "bader_charge_e": -1.44, "largest_move_of_a_film_atom_Å": 0.01, "it_and_its_neighbours_Å": "Rh 0.00 0.00 -2.34; Al 1.22 -0.86 -4.39; Al -1.22 0.86 -4.39; Al 2.45 0.87 -2.25; Al 0.00 2.60 -2.25; Al 0.00 -2.60 -2.25; Al -2.45 -0.87 -2.25; Al 1.23 -0.87 0.00; Al -1.23 0.87 0.00; Ir 1.23 1.74 -4.42; Ir -1.23 -1.74 -4.42; Ir -1.23 -1.74 -0.26; Ir 1.23 1.74 -0.26; Ir 2.45 -1.73 -2.34; Ir -2.45 1.73 -2.34"}}, {"site_under_the_outermost_atoms_Å": 4.4, "the_guest_lies": "in the site", "formation_energy_eV": {"rev-vdW-DF2": -0.25, "RPBE": -0.25, "BEEF-vdW": -0.24, "r²SCAN+rVV10": -0.19, "range": "0.06 eV, 26% of their mean size", "signs": "agree"}, "in_rev-vdW-DF2": {"move_off_the_site_Å": 0.01, "height_over_the_clean_face's_outermost_atoms_Å": -4.43, "nearest_neighbours_Å": {"Al": [2.59, 2.59, 2.6, 2.6, 2.6, 2.6, 2.65, 2.65], "Ir": [2.98, 2.98, 2.99, 2.99, 3.0, 3.0]}, "bader_charge_e": -1.55, "largest_move_of_a_film_atom_Å": 0.01, "it_and_its_neighbours_Å": "Rh 0.00 0.00 -4.43; Al 1.23 -0.87 -6.54; Al -1.22 0.87 -6.54; Al -2.45 -0.86 -4.40; Al 0.00 -2.60 -4.40; Al 2.45 0.87 -4.40; Al 0.00 2.60 -4.40; Al -1.23 0.87 -2.25; Al 1.23 -0.87 -2.25; Ir 1.23 1.73 -2.35; Ir -1.23 -1.74 -2.35; Ir -1.23 -1.73 -6.53; Ir 1.23 1.74 -6.53; Ir -2.45 1.73 -4.43; Ir 2.45 -1.73 -4.43"}}], "run_times": ["rev-vdW-DF2 single points on a crystal at several volumes in VASP, 3 runs (1 to 2 atoms): 359 to 395 s each on 16 vCPUs (AMD EPYC).", "RPBE single points on a crystal at several volumes in VASP, 3 runs (1 to 2 atoms): 24 to 35 s each on 16 vCPUs (AMD EPYC, Intel Xeon).", "BEEF-vdW single points on a crystal at several volumes in VASP, 3 runs (1 to 2 atoms): 226 to 438 s each on 16 vCPUs (AMD EPYC, Intel Xeon).", "r²SCAN+rVV10 single points on a crystal at several volumes in VASP, 3 runs (1 to 2 atoms): 80 to 107 s each on 16 vCPUs (AMD EPYC).", "a search with the learned potential PET-MAD, 4 runs (48 atoms): 37 to 49 s each on 16 vCPUs (AMD EPYC).", "rev-vdW-DF2 relaxation of a slab in VASP, with the learned potential PET-MAD choosing the steps, 5 runs (48 atoms): 353 to 588 s each on 16 vCPUs (AMD EPYC).", "rev-vdW-DF2 single point on a slab in VASP, with Bader's charges by critic2, 4 runs (48 atoms): 334 to 378 s each on 16 vCPUs (AMD EPYC).", "RPBE, BEEF-vdW and r²SCAN+rVV10 single points on a slab in VASP, 4 runs (48 atoms): 1,348 to 1,588 s each on 16 vCPUs (AMD EPYC, Intel Xeon).", "rev-vdW-DF2 test for spin in VASP, 4 runs (48 atoms): 511 to 958 s each on 16 vCPUs (AMD EPYC, Intel Xeon)."]}